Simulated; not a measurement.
{"formula": "Sn2P2O7", "space_group": "P-1", "property": "band gap under pressure", "method": {"name": "r²SCAN, from cells of slightly less and more volume with the shape and atoms relaxed, at 0 K", "program": "dft", "known_error": "In our tests of r²SCAN on nine mostly stiff crystals without moments, the gap's dE/d ln V was on average 1.0 eV from the measured one and its dE/dP 7 meV per GPa, though a soft crystal's error per GPa can be many times that."}, "notes": ["The slopes leave out spin–orbit coupling, which can change them.", "The remaining notes are on the crystal's structure and ground state.", "The gap in r²SCAN is typically 20 to 30% too narrow, by our tests."], "caution": "Some of these results are doubtful; see the notes after them.", "structure": {"cell": {"a": 5.32, "b": 11.554, "c": 11.699, "alpha": 99.82, "beta": 98.19, "gamma": 97.97}, "sites": [["Sn", "2i", 0.1549, 0.341, 0.4662], ["Sn", "2i", 0.2294, 0.8631, 0.9698], ["Sn", "2i", 0.2854, 0.0053, 0.6444], ["Sn", "2i", 0.3113, 0.5584, 0.1297], ["P", "2i", 0.1824, 0.2161, 0.8473], ["P", "2i", 0.1961, 0.7642, 0.3496], ["P", "2i", 0.2974, 0.62, 0.7626], ["P", "2i", 0.303, 0.1727, 0.2395], ["O", "2i", 0.0345, 0.7678, 0.0833], ["O", "2i", 0.0937, 0.2531, 0.7226], ["O", "2i", 0.1344, 0.5979, 0.6403], ["O", "2i", 0.1349, 0.1791, 0.3353], ["O", "2i", 0.1514, 0.1249, 0.1167], ["O", "2i", 0.1534, 0.7593, 0.4752], ["O", "2i", 0.1817, 0.6939, 0.8545], ["O", "2i", 0.2295, 0.0882, 0.8171], ["O", "2i", 0.3335, 0.8847, 0.3389], ["O", "2i", 0.3196, 0.6602, 0.2996], ["O", "2i", 0.3533, 0.5035, 0.7947], ["O", "2i", 0.429, 0.3009, 0.9056], ["O", "2i", 0.4217, 0.3105, 0.2458], ["O", "2i", 0.4695, 0.8913, 0.7382]], "relaxed_in": "r²SCAN", "starting_structure": "a measured one from the Crystallography Open Database"}, "values": {"gap_slope_with_pressure_meV_per_GPa": null, "gap_slope_with_log_volume_eV": null, "least_direct_gap_slope_with_log_volume_eV": null, "hydrostatic_bulk_modulus_GPa": null}, "ground_state": {"method": "r²SCAN", "program": "dft", "energy_above_hull_meV_per_atom": 0, "band_gap_eV": 3.78, "band_gap_with_spin_orbit_eV": 3.76, "magnetic_order": "none"}, "notes_on_the_results": {"notes": ["Under pressure the structure rearranges, with atoms moving by up to 0.12 Å, so the numbers that follow may be far off, and don't count as results. With 2% less and more volume (steps of 0.02 in ln V), and the shape and atoms relaxed, the pressure changes by +0.33 and −0.26 GPa, which is a bulk modulus of 14.7 GPa. Each 1% of volume changes a by 0.26%, b by 0.28% and c by 0.28%, and the angles too. The r²SCAN gap changes by −42 meV when squeezed and by +36 meV when stretched, so dE/d ln V is 1.95 eV and dE/dP is −132.5 meV per GPa. The least direct gap changes by −44 meV when squeezed and by +39 meV when stretched, so its dE/d ln V is 2.06 eV and its dE/dP is −140.4 meV per GPa."]}, "run_times": {"this_property": ["r²SCAN relaxation in a fixed cell, 11 runs (44 atoms, 63 k-points): from 51 s (2 steps) to 4.3 min (8 steps) on 16 vCPUs (AMD EPYC), summing to 25 min.", "r²SCAN single point with band energies, 3 runs (44 atoms, 16 k-points, bands at 23 k-points): 19 to 25 s each on 16 vCPUs (AMD EPYC), summing to 64 s.", "Together these used 6.9 vCPU-hours."]}}